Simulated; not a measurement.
{"formula": "K3Li2RuF9", "space_group": "P-3m1", "property": "relaxed structure and formation energy", "method": {"name": "r²SCAN", "program": "dft", "known_error": "On oxides and halides in our tests, it missed measured formation enthalpies by 0.07 eV per atom and volumes by 1% on average. Its competing phases and elements may have used any of our builds. Put on one zero, their energies agreed within 0.13 meV per atom in nine of ten, but about one magnetic run in fifty ended in another state."}, "notes": ["A learned potential took the relaxation's first steps, and DFT finished it. No distortion of lower symmetry was looked for, except any that an order of spins or orbitals brings, so the crystal may be unstable against one.", "The hull is built from a list of measured and predicted phases of these elements, in the same method. Most of those were relaxed by a learned potential and then loosely by DFT, which in a few left the potential's cell as it was.", "In our tests the cohesive energies of 22 transition metals missed by 0.4 eV per atom on average, and a compound carries its elements' errors in proportion.", "A label such as K1 counts that element's sites, in the structure's order.", "The formation energy is relative to bcc K, bcc Li, hcp Ru and F₂ molecules.", "Our list of phases has no other structure of this formula, so none was compared.", "The calculation leaves out spin–orbit coupling, which is strong on Ru, and can change or remove the moments, and with them the order and any gap.", "r²SCAN can choose the wrong magnetic order, or give one to a crystal that really has none."], "caution": "Some of these results are doubtful; see the notes after them.", "values": {"formation_energy_eV_per_atom": -2.772, "energy_above_hull_meV_per_atom": 22, "cohesive_energy_eV_per_atom": 4.1, "band_gap_eV": 0.63, "gap_is_direct": false, "least_direct_gap_eV": 0.66, "density_g_per_cm3": 3.33, "volume_Å3_per_atom": 13.42, "magnetic_order": "ferromagnetic", "kind_of_order_is_decided_in_this_method": false, "net_moment_μB_per_formula_unit": 2.0, "dimensions_of_bonding": 3, "is_polar": false, "nearest_neighbours_Å": {"Li–F": 1.84, "Ru–F": 1.92, "K–F": 2.68}, "neighbours": {"K1": "12 F (6 at 2.86 and 6 at 2.96 Å) [KF₁₂ cuboctahedron]", "K2": "12 F (3 at 2.68, 6 at 2.88 and 3 at 3.04 Å) and 1 Li at 2.93 Å [KF₁₂ cuboctahedron]", "Li": "6 F (3 at 1.84 and 3 at 2.38 Å) [LiF₆ octahedron, uneven bonds, angles 76 to 102°]", "Ru": "6 F at 1.92 Å [RuF₆ octahedron]", "F1": "2 Li at 1.84 Å (180° apart) and 4 K (2 at 2.68 and 2 at 2.86 Å)", "F2": "1 Ru at 1.92 Å, 1 Li at 2.38 Å and 4 K (2 at 2.88, 1 at 2.96 and 1 at 3.04 Å)"}, "shortest_distances_of_other_pairs_Å": {"K–Ru": 3.56, "Li–Li": 3.68, "K–K": 3.92}, "lowest_mixture_of_other_formulas": [{"formula": "K2RuF6", "space_group": "P-3m1", "share_of_atoms": 0.6, "formation_energy_eV_per_atom": -2.597, "structure_is_by_analogy": true}, {"formula": "LiF", "space_group": "Fm-3m", "share_of_atoms": 0.267, "formation_energy_eV_per_atom": -3.171, "structure_is_from": "the Materials Project"}, {"formula": "KF", "space_group": "Fm-3m", "share_of_atoms": 0.133, "formation_energy_eV_per_atom": -2.929, "structure_is_from": "the Materials Project"}], "energy_above_that_mixture_meV_per_atom": 22}, "structure": {"cell": {"a": 5.717, "c": 7.113}, "sites": [["K", "1a", 0, 0, 0], ["K", "2d", "1/3", "2/3", 0.2967], ["Li", "2d", "1/3", "2/3", 0.8848], ["Ru", "1b", 0, 0, 0.5], ["F", "3e", 0.5, 0, 0], ["F", "6i", 0.1615, 0.8385, 0.6506]], "relaxed_in": "r²SCAN", "before_relaxation": {"source": "a calculated one from the Alexandria database", "space_group": "P-3m1", "cell": {"a": 5.834, "c": 7.393}, "sites": [["K", "1a", 0, 0, 0], ["K", "2d", "1/3", "2/3", 0.2912], ["Li", "2d", "1/3", "2/3", 0.888], ["Ru", "1b", 0, 0, 0.5], ["F", "3e", 0.5, 0, 0], ["F", "6i", 0.158, 0.842, 0.6528]]}}, "notes_on_the_results": {"notes": ["Another state ties with parallel spins, which are shown by convention.", "The lowest orders that were compared lie within 1 meV per magnetic atom of each other, so in this method the crystal would order only below about 10 K, if at all, unless other pairs of spins couple more strongly.", "Through its 6 F, Li shares corners with 3 Li (Li–F–Li 180°) and 3 Ru. Through its 6 F, Ru shares corners with 6 Li. That count leaves out K.", "The magnetic order is undecided, since the lowest states are too close to rank with confidence.", "The band gap is indirect, from K to Γ. Both edges of the gap belong to the minority spin. The least direct gap within one spin lies at L.", "Without a U, the gap in r²SCAN of a compound with moments on an open d shell can be several times too narrow."]}, "run_times": {"relaxation_and_ground_state": ["The learned potential PET-MAD, first guess at the structure, which DFT may not use (15 atoms): 13 s on 4 vCPUs (AMD EPYC).", "r²SCAN single point, 4 runs (15 atoms): from 14 s (100 k-points, light settings) to 25 s (144 k-points, spin-polarised, light settings) on 4 vCPUs (Intel Xeon), summing to 75 s.", "r²SCAN single point, 6 runs (spin-polarised): from 9 s (30 atoms, 50 k-points, light settings) to 43 s (30 atoms, 144 k-points) on 16 vCPUs (Intel Xeon), summing to 1.9 min.", "r²SCAN relaxation (15 atoms, 100 k-points, spin-polarised, 7 steps): 18 s on 16 vCPUs (Intel Xeon).", "r²SCAN single point with band energies, 2 runs (15 atoms, 288 k-points, spin-polarised): 13 s (bands at 23 k-points) and 23 s (bands at 105 k-points) on 16 vCPUs (Intel Xeon).", "Together these used 50 vCPU-minutes."]}}